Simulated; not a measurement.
{"formula": "Rb3NaMg2Br8", "space_group": "P-3m1", "property": "spin–orbit splittings at the band edges", "method": {"name": "r²SCAN with spin–orbit coupling", "program": "dft", "known_error": "In our tests on 11 semiconductors with no atom heavier than tellurium, r²SCAN's split-off energies were typically 5% under the measured ones (in Carrier and Wei, arXiv:cond-mat/0403409), while its gaps are usually too narrow, and its spin splittings have had only one test against measurement (Sakano et al., arXiv:1205.3005)."}, "notes": ["The bands, and so the gap, were made self-consistent with spin–orbit coupling, with no atom moved.", "The crystal has an inversion, which with time reversal keeps every level twofold, so no band's spins are split.", "The remaining notes are on the crystal's structure and ground state.", "The gap of a halide in r²SCAN+rVV10 is typically 25 to 35% too narrow, by our tests."], "values": {"r²SCAN_gap_without_the_coupling_eV": 4.84, "r²SCAN_gap_with_the_coupling_eV": 4.74, "valence_top_at": "Γ", "conduction_bottom_at": "Γ", "valence_spin_splitting_meV": 0, "valence_spin_splitting_coefficient_α_eV_Å": 0, "conduction_spin_splitting_meV": 0, "conduction_spin_splitting_coefficient_α_eV_Å": 0}, "structure": {"cell": {"a": 7.632, "c": 9.63}, "sites": [["Rb", "1a", 0, 0, 0], ["Rb", "2d", "1/3", "2/3", 0.3923], ["Na", "1b", 0, 0, 0.5], ["Mg", "2d", "1/3", "2/3", 0.8035], ["Br", "2d", "1/3", "2/3", 0.055], ["Br", "6i", 0.1645, 0.8355, 0.6899]], "relaxed_in": "r²SCAN+rVV10", "starting_structure": "a calculated one from the Alexandria database"}, "ground_state": {"method": "r²SCAN+rVV10", "program": "dft", "energy_above_hull_meV_per_atom": 55, "magnetic_order": "none"}, "notes_on_the_results": {"notes": ["Without the coupling, neither edge is a threefold level that lies clear of the other bands, so no split-off energy is given."]}, "run_times": {"this_property": ["r²SCAN single point, 2 runs (14 atoms): 8 s (18 k-points) and 13 s (100 k-points) on 4 vCPUs (Intel Xeon).", "r²SCAN single point with band energies, 2 runs (14 atoms, 18 k-points): 12 s (bands at 4 k-points) and 22 s (bands at 24 k-points) on 4 vCPUs (Intel Xeon).", "r²SCAN+SOC single point with band energies (14 atoms, 18 k-points, with a search for the band edges over many further k-points): 14 s on 16 vCPUs (Intel Xeon).", "Together these used 7.4 vCPU-minutes."]}}